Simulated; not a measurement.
{"formula": "MnRuGe", "space_group": "P-62m", "property": "Bader charges", "method": {"name": "r²SCAN, with Bader's analysis of the density", "program": "our DFT code", "known_error": "In our tests on over 100 crystals, our DFT code's and VASP's mean charges of an element differed by 0.01 e in the median, and by about 0.3 e at most, in perchlorates, where our DFT code's match a calculation with all the electrons."}, "notes": ["Sites are numbered by element in the order of the structure's list, and are given only where an element's atoms differ by 0.05 e or more.", "A Bader charge is not an oxidation state: in a salt it's usually smaller, and in an alloy it also counts how the atoms share the space.", "Our own script averages the atoms' charges, and gives any maximum of the density on a bond between two like atoms of a non-metal or metalloid to those atoms.", "Electrons between the atoms, as in an electride, count as an atom's unless the density has a maximum there.", "The remaining notes are on the crystal's structure and ground state.", "r²SCAN can give a metal moments that are too large, or that the real one lacks, and can choose the wrong order.", "r²SCAN's large moments on Mn made several metals' volumes over 5% too large in our tests."], "values": {"mean_charges_e": {"Mn": 0.82, "Ru": -0.57, "Ge": -0.24}, "charges_of_unlike_sites_e": {"Ge1": 0.0, "Ge2": -0.37}, "mean_basin_volumes_Å3": {"Mn": 11.0, "Ru": 17.3, "Ge": 14.8}}, "structure": {"cell": {"a": 6.819, "c": 3.214}, "sites": [["Mn", "3f", 0.3929, 0, 0], ["Ru", "3g", 0.7297, 0, 0.5], ["Ge", "1a", 0, 0, 0], ["Ge", "2d", "1/3", "2/3", 0.5]], "relaxed_in": "r²SCAN", "starting_structure": "a calculated one from the Alexandria database"}, "ground_state": {"method": "r²SCAN", "program": "our DFT code", "energy_above_hull_meV_per_atom": 0, "magnetic_order": "ferromagnetic"}, "run_times": {"this_property": ["Our DFT code, r²SCAN single point with Bader charges (9 atoms, 1,024 k-points, spin-polarised): 2.2 min on 4 vCPUs (AMD EPYC)."]}}